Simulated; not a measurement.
{"property": "XPS core-level shifts at a defect", "host": "zinc-blende GaAs", "formula": "GaAs", "space_group": "F-43m", "defect": "Si on a site of As next to Te on a site of As", "symbol": "Si_As–Te_As(0)", "charge": 0, "series": ["Core-level shifts of Si in zinc-blende GaAs", "Core-level shifts of Te in zinc-blende GaAs", "Core-level shifts of the host's atoms around a guest on a site of As next to Te on a site of As in zinc-blende GaAs"], "method": "Every value is calculated by DFT, and not measured, in the plane-wave PAW program VASP 6.6.1. The cell has 216 sites, on a lattice from r²SCAN in our DFT code, with one mean-value k-point, a cutoff of 410 eV, a finer grid for the density than usual and the PAW files As_GW, Ga_GW, Si_GW and Te_GW. The Ga that gets a hole has Ga_d_GW instead, whose d shell is in the valence, both with the hole and without, but not in the relaxation or the table of atoms. The start is the lowest state of this charge in an earlier search of many sites, shapes and spins, in r²SCAN and HSE06. Its relaxation is in the meta-GGA r²SCAN, as a closed shell. That state's bonds, charges and core levels are used to choose at most three atoms, within 5.5 Å of the defect. On that structure, r²SCAN, the screened hybrid HSE06 and the GGA PBEsol give each one's binding energy as the difference of two total energies (ΔSCF), without and with a whole core hole. Its electron leaves the cell, the valence electrons relax, and the atoms and the other core electrons are held. The hole has no spin, and there is no spin–orbit coupling. Such an energy holds a constant of the PAW file, so only its shift is given, from a reference in the same supercell. Our own code aligns each cell with the perfect one by its far atoms' core levels, and takes out the potential of a charged defect's images, as Kumagai and Oba's point charges (Phys. Rev. B 89, 195205) in the crystal's calculated static permittivity. Bader charges are from critic2, with the smooth valence density summed in the whole density's basins, so they can differ from all-electron ones. The warm-ups start from neutral atoms' density, which in a charged cell draws a harmless warning from VASP's mixer (BRMIX).", "definitions": "A positive shift is to a higher binding energy. It's that between two peaks of one sample, with one Fermi level, in the limit of few defects. A defect that moves the Fermi level also moves all the peaks together, which isn't counted. A charged defect's own potential is counted, with no screening by free carriers or by a nearby defect of the other sign. The initial-state part is from the Kohn–Sham core level in the ground state, and the screening part is the rest, which is negative where the electrons screen the hole better than at the reference. The final state is the one that an SCF with a closed shell reached, and there are no satellites, widths or intensities. Few atoms lie beside a dilute defect, so a shift doesn't show that its peak could be seen. A small v is a vacancy.", "lab_check": "This method missed its lab check, whose mark was a mean miss of 25%. On 36 shifts of a host's atom with one or two known bonds changed, r²SCAN's mean miss was 0.63 eV, or 56% of the measured shifts' mean size (59% in HSE06 and 52% in PBEsol). Of the 34 that were measured at 0.3 eV or more, it gave 33 the right sign and 1 almost no shift, but it gave the smaller shift of Si–H in silicon the wrong sign. All are lines of O, C, Si, Ge or As, so no metal's line was checked, and none was measured at a lone defect in a bulk crystal. They are of the same bond at a surface, at an interface or in a film, where its strain, screening and charge differ. Our shift was too large in 13 of the 14 where our defect was charged (mostly O–H), and too small in 15 of the 22 where it was neutral. On 6 shifts between two forms of a guest, mostly in heavily doped or implanted samples, r²SCAN's mean miss was 2.55 eV (89%), with every sign right. Most of that miss is from two shifts in SiO₂ between forms of opposite charge, which it made about 2.5 times too large.", "known_error": "In our tests in r²SCAN, a cell about twice as large moved 35 shifts at 16 charged defects by a mean 0.02 eV (1.5% of their mean size) and at most 0.08, and 12 shifts at 6 neutral ones by a mean 0.04 eV (6%) and at most 0.15, at a deep defect in silicon. A cutoff of 600 eV with harder PAW files for the light elements moved 20 shifts by a mean 0.01 eV (0.7%). Like atoms' core levels in the perfect cells differ by up to 0.04 eV, and mostly by under 0.01, so a shift of under 0.1 eV means little. Searching 61 defects again, with three times the random moves, found a lower state at 7 of their 183 stable charges (4%).", "notes": ["With one k-point, atoms that should be alike beside a deep defect in silicon can differ in their places and shifts, and the most shifted of them is the one given. This host's narrow gap probably gives it the same error.", "In our tests on a few gas molecules, the frozen core of this PAW file for Si made Si 2p shifts about 10% larger than all-electron ΔSCF's in PySCF with bonds to F or Cl, and about 20% with bonds to O."], "lines": [{"line": "Si 2p", "atom": "Si1", "which": "the defect's own Si", "neighbours_in_r²SCAN": "4 Ga at 2.36 to 2.38 Å", "Bader_charge_in_r²SCAN_e": -0.08, "against": "the line of Si_Ga(+1) in the same crystal", "note": "With the hole in the reference the far atoms feel only part of the charge that they do of a hole in the perfect crystal (73% in PBEsol). So some charge may have fallen towards that hole, or another final state may lie close by, and this shift is less sure.", "shift_eV": {"r²SCAN": -2.72, "HSE06": -2.76, "PBEsol": -2.43}, "agreement_between_methods": "The three methods agree on the sign. They span 0.33 eV, or 13% of their mean size.", "parts_in_r²SCAN_eV": {"initial_state": -2.67, "screening": -0.05}, "alignment_and_images_included_in_r²SCAN_eV": -0.14, "reference_sites_in_r²SCAN": [{"neighbours": "4 As at 2.39 Å"}]}, {"line": "Te 3d", "atom": "Te2", "which": "the defect's own Te", "neighbours_in_r²SCAN": "4 Ga at 2.66 to 2.71 Å", "Bader_charge_in_r²SCAN_e": -0.49, "against": "the line of Te_As(+1) in the same crystal", "shift_eV": {"r²SCAN": -0.28, "HSE06": -0.29, "PBEsol": -0.26}, "agreement_between_methods": "The three methods agree on the sign. They span 0.03 eV, or 11% of their mean size.", "parts_in_r²SCAN_eV": {"initial_state": -0.27, "screening": -0.01}, "alignment_and_images_included_in_r²SCAN_eV": -0.17, "reference_sites_in_r²SCAN": [{"neighbours": "4 Ga at 2.68 Å", "Bader_charge_e": -0.49}]}, {"line": "Ga 2p", "atom": "Ga3", "which": "the Ga whose bonds the defect changes most, or one of several such, which is on or near a site of its own, 2.4 Å from the nearest part of the defect", "neighbours_in_r²SCAN": "1 Si at 2.36 Å, 2 As at 2.44 Å and 1 Te at 2.71 Å", "Bader_charge_in_r²SCAN_e": 0.45, "against": "the line of Ga in the perfect crystal", "shift_eV": {"r²SCAN": -0.14, "HSE06": -0.14, "PBEsol": -0.12}, "agreement_between_methods": "The three methods agree on the sign. They span 0.02 eV, or 15% of their mean size.", "parts_in_r²SCAN_eV": {"initial_state": -0.1, "screening": -0.04}, "alignment_and_images_included_in_r²SCAN_eV": 0.03, "reference_sites_in_r²SCAN": [{"neighbours": "4 As at 2.45 Å", "Bader_charge_e": 0.67}]}], "structure_in_r²SCAN": {"shape": "One Si lies on a 4-fold site of As, with 4 Ga at 2.36 to 2.38 Å. One Te lies on a 4-fold site of As, with 4 Ga at 2.66 to 2.71 Å. Those two atoms are 4.05 Å apart.", "largest_force_eV_per_Å": 0.02, "triplet_above_the_closed_shell_at_this_structure_and_k_point_eV": 1.52, "references": {"Si_Ga(+1)": "One Si lies on a 4-fold site of Ga, with 4 As at 2.39 Å.", "Te_As(+1)": "One Te lies on a 4-fold site of As, with 4 Ga at 2.68 Å."}, "primitive_cell_Å": ["2.8340 -2.8341 0.0000", "-2.8340 0.0000 -2.8340", "2.8340 2.8341 0.0000"], "supercell_matrix": [[3, 6, 3], [3, 0, 3], [3, 0, -3]], "nearest_image_Å": 17}, "run_times": ["r²SCAN relaxation in VASP, with core levels and a triplet's single point, 3 runs (216 atoms): 887 to 1,169 s each on 16 vCPUs (AMD EPYC, Intel Xeon).", "r²SCAN relaxation of the perfect cell in VASP, with core levels (216 atoms): 655 s on 16 vCPUs (AMD EPYC).", "r²SCAN single point in VASP, and its Bader charges in critic2, 4 runs (216 atoms): 630 to 1,143 s each on 16 vCPUs (AMD EPYC).", "r²SCAN single points without a core hole and with each, in VASP, from a semilocal warm-up, 6 runs (216 atoms): 717 to 1,945 s each on 16 vCPUs (AMD EPYC, Intel Xeon).", "HSE06 single point without a core hole, in VASP, from a semilocal warm-up, 6 runs (216 atoms): 1,531 to 3,163 s each on 16 vCPUs (AMD EPYC, Intel Xeon).", "HSE06 single point with a core hole, in VASP, from a semilocal warm-up, 7 runs (216 atoms): 1,518 to 2,628 s each on 16 vCPUs (AMD EPYC, Intel Xeon).", "PBEsol single points without a core hole and with each, in VASP, from a semilocal warm-up, 6 runs (216 atoms): 411 to 666 s each on 16 vCPUs (AMD EPYC, Intel Xeon).", "PBEsol single point without a core hole, in VASP, from a semilocal warm-up (216 atoms): 140 s on 16 vCPUs (Intel Xeon)."]}